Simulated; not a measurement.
{"formula": "LaRu4P4", "space_group": "P4/mmm", "property": "Bader charges", "method": {"name": "r²SCAN, with Bader's analysis of the density", "program": "our DFT code", "known_error": "In our tests on over 100 crystals, our DFT code's and VASP's mean charges of an element differed by 0.01 e in the median, and by about 0.3 e at most, in perchlorates, where our DFT code's match a calculation with all the electrons."}, "notes": ["Sites are numbered by element in the order of the structure's list, and are given only where an element's atoms differ by 0.05 e or more.", "A Bader charge is not an oxidation state: in a salt it's usually smaller, and in an alloy it also counts how the atoms share the space.", "Our own script averages the atoms' charges, and gives any maximum of the density on a bond between two like atoms of a non-metal or metalloid to those atoms.", "Electrons between the atoms, as in an electride, count as an atom's unless the density has a maximum there."], "values": {"mean_charges_e": {"La": 1.63, "Ru": -0.07, "P": -0.34}, "charges_of_unlike_sites_e": {"P1": -0.14, "P2": -0.54}, "mean_basin_volumes_Å3": {"La": 21.6, "Ru": 17.5, "P": 17.4}}, "structure": {"cell": {"a": 4.018, "c": 9.989}, "sites": [["La", "1a", 0, 0, 0], ["Ru", "4i", 0, 0.5, 0.2743], ["P", "2g", 0, 0, 0.3877], ["P", "2h", 0.5, 0.5, 0.1641]], "relaxed_in": "r²SCAN", "starting_structure": "a calculated one from the Open Quantum Materials Database"}, "ground_state": {"method": "r²SCAN", "program": "our DFT code", "energy_above_hull_meV_per_atom": 55, "magnetic_order": "none"}, "run_times": {"this_property": ["Our DFT code, r²SCAN single point with Bader charges (9 atoms, 576 k-points): 34 s on 4 vCPUs (AMD EPYC)."]}}